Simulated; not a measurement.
{"formula": "KPF6", "space_group": "R-3", "property": "band gap under pressure", "method": {"name": "r²SCAN, from cells of slightly less and more volume with the shape and atoms relaxed, at 0 K", "program": "dft", "known_error": "In our tests of r²SCAN on nine mostly stiff crystals without moments, the gap's dE/d ln V was on average 1.0 eV from the measured one and its dE/dP 7 meV per GPa, though a soft crystal's error per GPa can be many times that."}, "notes": ["The remaining notes are on the crystal's structure and ground state.", "The gap of a halide in r²SCAN is typically 25 to 35% too narrow, by our tests."], "structure": {"cell": {"a": 7.142, "c": 7.031}, "sites": [["K", "3a", 0, 0, 0], ["P", "3b", 0, 0, 0.5], ["F", "18f", 0.0707, 0.2092, 0.6337]], "relaxed_in": "r²SCAN", "starting_structure": "a calculated one from the Materials Project"}, "values": {"gap_slope_with_pressure_meV_per_GPa": 198, "gap_slope_with_log_volume_eV": -4.32, "least_direct_gap_slope_with_log_volume_eV": -4.32, "hydrostatic_bulk_modulus_GPa": 21.8}, "measured": ["Measured on KPF6 (phase not stated): bulk modulus 15 GPa."], "ground_state": {"method": "r²SCAN", "program": "dft", "energy_above_hull_meV_per_atom": 0, "band_gap_eV": 8.61, "magnetic_order": "none"}, "notes_on_the_results": {"notes": ["With 2% less and more volume (steps of 0.02 in ln V), and the shape and atoms relaxed, the pressure changes by +0.46 and −0.41 GPa, which is a bulk modulus of 21.8 GPa. Each 1% of volume changes a by 0.35% and c by 0.30%.", "The r²SCAN gap changes by +88 meV when squeezed and by −84 meV when stretched, so dE/d ln V is −4.32 eV and dE/dP is 198.4 meV per GPa.", "The gap stays direct, so the least direct gap has nearly the same slope."]}, "run_times": {"this_property": ["r²SCAN relaxation in a fixed cell, 7 runs (8 atoms, 432 k-points): from 6 s (3 steps) to 11 s (5 steps) on 16 vCPUs (AMD EPYC), summing to 55 s.", "r²SCAN single point with band energies, 3 runs (8 atoms, 100 k-points, bands at 32 k-points): 7 to 10 s each on 4 vCPUs (AMD EPYC), summing to 25 s.", "Together these used 16 vCPU-minutes."]}}